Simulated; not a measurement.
{"formula": "Ag2HgSiTe2Se2", "space_group": "C2", "property": "surface energy and band edges", "of": {"face": "(1 0 0)", "termination": "Ag, with Te at 1.34 Å beneath it as cut"}, "method": {"name": "r²SCAN+rVV10 on a slab, with HSE06 for the band edges that are marked so", "program": "dft", "known_error": "In our tests on ten faces, ionisation energies were on average 0.4 eV off in HSE06 and 0.8 in r²SCAN, and up to 1.1 and 1.7 too low (MgO), and seven faces' affinities 0.3 and 0.4 eV off on average, and up to 0.9 and 1.2; the surface energy is untested."}, "notes": ["The cut parts a slightly buckled plane of atoms, and a face that ends in the whole plane can have very different values.", "The cut breaks 5.5 Ag–Se (2.59 Å) and 5.5 Ag–Te (2.84 Å) bonds per nm², for the two new faces together.", "The slab is bare and stoichiometric. A learned potential (PET-OMat) chose its cut and starting positions, from which r²SCAN+rVV10 relaxed it, with its middle held. A reconstruction may have been missed.", "The remaining notes are on the crystal's structure and ground state.", "r²SCAN+rVV10 puts Cu's and Ag's filled d levels too high, so such a compound's gap is typically 0.6 to 1.1 eV too narrow, and can close.", "With spin–orbit coupling a gap in r²SCAN+rVV10 is usually too narrow, so it needn't be nearer the real one than the gap without."], "caution": "Some of these results are doubtful; see the notes after them.", "values": {"surface_energy_J_per_m2": 0.33, "ionisation_energy_eV": 4.96, "electron_affinity_eV": 4.38, "ionisation_energy_hse06_eV": 5.2, "electron_affinity_hse06_eV": 4.19, "gap_at_face_eV": 0.58, "tensile_surface_stress_averaged_over_directions_N_per_m": 0.2, "outer_atoms_move_out_from_slab_middle_A": {"Ag": -1.18}}, "structure": {"cell": {"a": 13.377, "b": 6.056, "c": 6.024, "beta": 115.11}, "sites": [["Ag", "4c", 0.2454, 0, 0.292], ["Hg", "2a", 0, 0.609, 0], ["Si", "2b", 0, 0.0854, 0.5], ["Te", "4c", 0.1346, 0.8299, 0.8264], ["Se", "4c", 0.1062, 0.2772, 0.3553]], "relaxed_in": "r²SCAN+rVV10", "starting_structure": "a calculated one from the Open Quantum Materials Database", "slab": {"atoms": 32, "thickness_A": 24.2, "surface_cell": {"a": 6.02, "b": 6.06, "gamma": 90.0}}}, "ground_state": {"method": "r²SCAN+rVV10", "program": "dft", "energy_above_hull_meV_per_atom": 67, "magnetic_order": "none"}, "notes_on_the_results": {"notes": ["Relaxing moves Ag atoms by up to 1.3 Å, so the values are of a face that has rearranged, and may no longer end as it was cut.", "The values leave out spin–orbit coupling, which takes the crystal's gap from 0.58 to 0.46 eV, and can move both band edges.", "Another cut of this face gives 0.34 J/m²."]}, "run_times": {"this_property": ["The learned potential PET-OMat, first guess at the structure, which DFT may not use (8 atoms): 9 s on 4 vCPUs (AMD EPYC).", "The learned potential PET-OMat, screening and relaxations of candidate slabs, 3 runs (at most 128 atoms): from 78 s (1 face) to 6.8 min (15 faces) on 16 vCPUs (AMD EPYC), summing to 11 min.", "r²SCAN+rVV10 relaxation in a fixed cell, 9 runs (cell with vacuum): from 46 s (24 atoms, 16 k-points, 7 steps) to 2.5 min (64 atoms, 6 k-points, 9 steps) on 16 vCPUs (AMD EPYC), summing to 13 min.", "r²SCAN+rVV10 single point, 23 runs: from 21 s (24 atoms, 25 k-points, cell with vacuum) to 5.6 min (64 atoms, 40 k-points, cell with vacuum) on 16 vCPUs (AMD EPYC), summing to 34 min.", "r²SCAN+rVV10 single point, 3 runs: from 31 s (24 atoms, 9 k-points, cell with vacuum) to 41 s (8 atoms, 150 k-points) on 4 vCPUs (AMD EPYC), summing to 1.7 min.", "r²SCAN+rVV10 single point with band energies, 4 runs (cell with vacuum): from 51 s (32 atoms, 25 k-points, bands at 16 k-points) to 3.4 min (64 atoms, 12 k-points, bands at 17 k-points) on 16 vCPUs (AMD EPYC), summing to 8.5 min.", "r²SCAN+rVV10 single point with band energies, 2 runs (8 atoms, bands at 1 k-point): 19 s (75 k-points) and 22 s (100 k-points) on 4 vCPUs (AMD EPYC).", "HSE06 single point with band energies (8 atoms, 75 k-points, bands at 3 k-points): 33 s on 16 vCPUs (AMD EPYC).", "HSE06 single point (8 atoms, 75 k-points): 64 s on 16 vCPUs (AMD EPYC).", "HSE06 single point, 4 runs (cell with vacuum): from 68 s (24 atoms, 9 k-points) to 7.0 min (48 atoms, 6 k-points) on 16 vCPUs (AMD EPYC), summing to 17 min.", "Together these used 23 vCPU-hours.", "These runs were for 6 cuts of its faces together."]}}